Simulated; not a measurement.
{"formula": "TaRuOsAl", "space_group": "F-43m", "property": "Mössbauer parameters", "of": {"nucleus": "99Ru"}, "method": {"name": "r²SCAN", "program": "dft", "known_error": "In our tests its isomer shifts missed 11 measured ones by 0.06 mm/s on average, of a range of 1.9."}, "notes": ["The parameters are for atoms at rest. Velocities are for the γ ray of 89.4 keV.", "The isomer shift is against Ru metal, from the density at the nucleus by a straight line that is fitted to the measured shifts of 11 sites. Four of those are complex ions, which we calculated in salts of our own choice.", "The values leave out spin–orbit coupling."], "caution": "The crystal's structure or ground state is in some doubt; see the notes after the results.", "values": {"sites": {"Ru": {"isomer_shift_mm_per_s": -0.3, "quadrupole_coupling_mm_per_s": 0}}}, "structure": {"cell": {"a": 6.169}, "sites": [["Ta", "4a", 0, 0, 0], ["Ru", "4c", 0.25, 0.25, 0.25], ["Os", "4d", 0.75, 0.75, 0.75], ["Al", "4b", 0.5, 0.5, 0.5]], "relaxed_in": "r²SCAN", "starting_structure": "a calculated one from the Open Quantum Materials Database"}, "ground_state": {"method": "r²SCAN", "program": "dft", "energy_above_hull_meV_per_atom": 0, "magnetic_order": "none"}, "notes_on_the_results": {"notes": ["By Löwdin's projections, Ru's d orbitals hold 7.44 electrons. These counts move charge from anions to cations, so they compare only between sites with like neighbours, and to about 0.03 electron.", "The remaining notes are on the crystal's structure and ground state.", "The ground state's bands, in r²SCAN, touch or overlap only slightly, and that functional can close a real gap."]}, "run_times": {"this_property": ["r²SCAN single point with electric field gradients, 2 runs (4 atoms): 11 s (19×19×19 k-mesh) and 22 s (26×26×26 k-mesh) on 4 vCPUs (Intel Xeon).", "r²SCAN single point (4 atoms, 15×15×15 k-mesh): 13 s on 4 vCPUs (Intel Xeon).", "Together these used 3.1 vCPU-minutes."]}}